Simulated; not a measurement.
{"formula": "MnFe4Al3", "space_group": "P4/mmm", "property": "electric field gradients and quadrupole couplings", "method": {"name": "r²SCAN", "program": "dft", "known_error": "In our tests on 74 crystals, none a known magnet or with a U, 83 quadrupole couplings lay typically 10% from the measured ones, but small ones can be far off, and in four salts with nearly degenerate d orbitals Fe's Mössbauer splittings were mostly 1.6 to 3 times too large."}, "notes": ["The gradients are for atoms at rest. Vzz is the tensor's principal value of largest size. A coupling is the size of eQVzz/h, for the isotope's tabulated quadrupole moment Q (Stone, IAEA, INDC(NDS)-0833, 2021). A site's number counts its element's sites in the structure's order.", "The remaining notes are on the crystal's structure and ground state.", "r²SCAN puts the magnetic metals Cr, Fe and Co too low in energy beside many of their compounds, so one that has been made can seem unstable, most of all where that element is among its competing phases.", "r²SCAN can give a metal moments that are too large, or that the real one lacks, and can choose the wrong order."], "caution": "Some of these results are doubtful; see the notes after them.", "values": {"sites": {"Mn": {"Vzz_1e21_V_per_m2": -1.48, "asymmetry": 0.0, "isotope": "55Mn", "quadrupole_coupling_size_MHz": 11.8, "highest_NQR_line_MHz": 3.53}, "Fe1": {"Vzz_1e21_V_per_m2": 1.45, "asymmetry": 0.0}, "Fe2": {"Vzz_1e21_V_per_m2": 2.14, "asymmetry": 0.0}, "Al1": {"Vzz_1e21_V_per_m2": -0.9, "asymmetry": 0.0, "Vzz_axis": "along c", "isotope": "27Al", "quadrupole_coupling_size_MHz": 3.19, "highest_NQR_line_MHz": 0.958}, "Al2": {"Vzz_1e21_V_per_m2": -0.89, "asymmetry": 0.0, "Vzz_axis": "along c", "isotope": "27Al", "quadrupole_coupling_size_MHz": 3.15, "highest_NQR_line_MHz": 0.944}}}, "structure": {"cell": {"a": 2.636, "c": 14.756}, "sites": [["Mn", "1a", 0, 0, 0], ["Fe", "2h", 0.5, 0.5, 0.1272], ["Fe", "2h", 0.5, 0.5, 0.3749], ["Al", "1b", 0, 0, 0.5], ["Al", "2g", 0, 0, 0.2503]], "relaxed_in": "r²SCAN", "starting_structure": "a calculated one from the Alexandria database"}, "ground_state": {"method": "r²SCAN", "program": "dft", "energy_above_hull_meV_per_atom": 107, "magnetic_order": "ferrimagnetic", "kind_of_order_is_decided_in_this_method": false}, "notes_on_the_results": {"notes": ["By Löwdin's projections, Al1's p orbital along the axis of Vzz holds 0.97 electrons, and the two across it 0.80 each on average; Al2's p orbital along the axis of Vzz holds 1.00 electrons, and the two across it 0.80 each on average. These counts move charge from anions to cations, so they compare only between sites with like neighbours, and to about 0.03 electron. In our tests an imbalance of under 0.2 electron followed the gradient poorly.", "At Mn, Fe1 and Fe2, a coarser mesh of k-points may change the gradient by up to a quarter, or by 0.04 × 10²¹ V/m² where it is small.", "The gradients are those of the magnetic state, whose order, uneven filling of the orbitals or slight distortion can give a site a gradient or an asymmetry that the structure's symmetry forbids. Where it makes a site's atoms differ, the largest is given. Vzz runs from −0.89 to −0.66 at Al2, from +0.37 to +1.45 at Fe1 and from +1.67 to +2.14 at Fe2. An NQR line leaves out the hyperfine field of that order, which would split it.", "The remaining notes are on the crystal's structure and ground state.", "The crystal's relaxation moved far from the starting structure.", "The magnetic order is undecided, since most of the net moment is that of Mn spins, alone or in chains or layers, on which the other spins' couplings largely cancel, and no order was obtained that differs only in that these alternate.", "In its magnetic order, a distortion shifts atoms by up to 0.02 Å, which is averaged out in the structure that is given."]}, "run_times": {"this_property": ["r²SCAN single point with electric field gradients, 2 runs (8 atoms, spin-polarised): 40 s (1,734 k-points) and 70 s (3,872 k-points) on 16 vCPUs (AMD EPYC).", "r²SCAN single point (8 atoms, 900 k-points, spin-polarised): 77 s on 4 vCPUs (AMD EPYC).", "Together these used 34 vCPU-minutes."]}}